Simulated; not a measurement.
{"formula": "Y2Zr2O5S2", "space_group": "I4/mmm", "property": "Bader charges", "method": {"name": "r²SCAN, with Bader's analysis of the density", "program": "our DFT code", "known_error": "In our tests on over 100 crystals, our DFT code's and VASP's mean charges of an element differed by 0.01 e in the median, and by about 0.3 e at most, in perchlorates, where our DFT code's match a calculation with all the electrons."}, "notes": ["Sites are numbered by element in the order of the structure's list, and are given only where an element's atoms differ by 0.05 e or more.", "A Bader charge is not an oxidation state: in a salt it's usually smaller, and in an alloy it also counts how the atoms share the space.", "Our own script averages the atoms' charges, and gives any maximum of the density on a bond between two like atoms of a non-metal or metalloid to those atoms.", "The remaining notes are on the crystal's structure and ground state.", "The gap in r²SCAN is typically 20 to 30% too narrow, by our tests."], "values": {"mean_charges_e": {"Y": 2.15, "Zr": 2.64, "O": -1.37, "S": -1.35}, "charges_of_unlike_sites_e": {"O1": -1.31, "O2": -1.39}, "mean_basin_volumes_Å3": {"Y": 13.2, "Zr": 11.0, "O": 16.2, "S": 25.1}}, "structure": {"cell": {"a": 3.922, "c": 23.821}, "sites": [["Y", "4e", 0, 0, 0.3272], ["Zr", "4e", 0, 0, 0.0824], ["O", "2a", 0, 0, 0], ["O", "8g", 0, 0.5, 0.1083], ["S", "4e", 0, 0, 0.2077]], "relaxed_in": "r²SCAN", "starting_structure": "a calculated one from the Alexandria database"}, "ground_state": {"method": "r²SCAN", "program": "our DFT code", "energy_above_hull_meV_per_atom": 36, "magnetic_order": "none"}, "notes_on_the_results": {"notes": ["The basins leave out 2% of the cell, where the density is under 0.001 electrons per bohr³."]}, "run_times": {"this_property": ["Our DFT code, r²SCAN single point with Bader charges (11 atoms, 200 k-points): 11 s on 4 vCPUs (AMD EPYC)."]}}